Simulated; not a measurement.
{"formula": "Ti8Al4CO3", "space_group": "P-3m1", "property": "plasma frequency and Fermi velocity", "method": {"name": "r²SCAN", "program": "The DFT code and BoltzTraP2 26.3.1", "known_error": "In our tests on 28 metals, its plasma frequencies missed the measured ones by 13% in the median and were mostly too high, most of all in the magnets Fe and FeSn, at 1.7 and 2.6 times the measured."}, "notes": ["BoltzTraP2 interpolated the bands from 2114 irreducible k-points. The sums over the Fermi surface are at 300 K, without spin–orbit coupling. The plasma frequency is Drude's, unscreened. All electrons are taken to have one mean free path λ, which isn't calculated. Correlations that make electrons heavier are left out."], "structure": {"cell": {"a": 2.949, "c": 27.817}, "sites": [["Ti", "2d", "1/3", "2/3", 0.0424], ["Ti", "2d", "1/3", "2/3", 0.2039], ["Ti", "2d", "1/3", "2/3", 0.5464], ["Ti", "2d", "1/3", "2/3", 0.7039], ["Al", "2d", "1/3", "2/3", 0.3749], ["Al", "2d", "1/3", "2/3", 0.8747], ["C", "1a", 0, 0, 0], ["O", "1b", 0, 0, 0.5], ["O", "2c", 0, 0, 0.2499]], "relaxed_in": "r²SCAN", "starting_structure": "a calculated one, made by putting other elements into a structure from the Materials Project or the Crystallography Open Database and relaxing it with the learned potential PET-OMat"}, "values": {"plasma_frequency_eV": 2.47, "rms_fermi_velocity_1e5_m_per_s": 2.28, "resistivity_times_mean_free_path_1e-16_ohm_m2": 20.3, "lowest_plasma_frequency_eV": 1.19, "highest_plasma_frequency_eV": 2.91, "resistivity_times_mean_free_path_along_best_axis_1e-16_ohm_m2": 14.7, "resistivity_times_mean_free_path_along_worst_axis_1e-16_ohm_m2": 82.6}, "ground_state": {"method": "r²SCAN", "program": "dft", "energy_above_hull_meV_per_atom": 73, "magnetic_order": "none"}, "notes_on_the_results": {"notes": ["The plasma frequency is 2.91 eV in the ab plane and 1.19 along c, with a root mean square of 2.47. On their own k-mesh, these sums have 0.59 states per eV and atom at the Fermi level.", "The resistivity times λ is 14.7 × 10⁻¹⁶ Ω m² in the ab plane and 82.6 along c, with a harmonic mean of 20.3."]}, "run_times": {"this_property": ["r²SCAN single point with band energies, 10 runs (16 atoms, 338 k-points): from 8 s (bands at 48 k-points) to 33 s (bands at 1,057 k-points) on 16 vCPUs, summing to 3.6 min.", "BoltzTraP2, band interpolation and Boltzmann transport, 5 runs (16 atoms, 9 bands): from 3 s (48 irreducible k-points) to 28 s (2,114 irreducible k-points) on 4 vCPUs (AMD EPYC), summing to 43 s.", "Together these used 61 vCPU-minutes."]}}